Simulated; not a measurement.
{"formula": "BaLaMn2O6", "space_group": "P4/mmm", "property": "barrier to an atom's migration", "of": {"atom": "O", "mechanism": "vacancy", "path": "the easiest that leads in all three directions"}, "method": {"name": "r²SCAN+U (U = 1.7 eV on Mn) in a supercell, on paths from nudged elastic bands in the learned potential PET-OMat", "program": "The DFT code, with UPET 0.3.1 and ASE 3.30 for the paths", "known_error": ""}, "notes": ["The barrier is the least energy, above the lowest form of one isolated vacancy, at which the hops that were found join into one network in three directions. The energy to make the vacancy, its binding to other defects, and zero-point motion are left out.", "The supercell has 80 atoms and repeats every 11.1 Å, with the crystal's lattice held. The vacancy is neutral, since the crystal comes out as a metal. If the real one has a gap, its vacancy may be charged, and have another barrier.", "The potential's own figures and the size corrections come from structures that the learned potential PET-OMat relaxed and DFT didn't. The potential was trained on PBE.", "Each energy has its own size correction, for the strain between the defect and its periodic copies, which the potential finds in a cell of 320 atoms.", "An element's sites are numbered in the order in which the structure lists them.", "The search follows a limited number of forms and hops, and can miss a lower path.", "Fixed settings of the search for hops, unless a run says otherwise: BFGS relaxes the defect's forms to 0.015 eV/Å or for 150 steps, whichever comes first. Each hop is first relaxed halfway along, in up to 5 of the roomiest ways past the atoms in between. Only hops that may bear on a barrier, and a few more, get a band, by one of those ways. Another way gets one only if its middle lies below that band's top, so a lower way can be missed. A band starts with 5 to 9 images between its ends, and has springs of 1 eV/Å² and the improved tangent. FIRE moves it to 0.3 eV/Å or for 25 steps, and then, with its top image climbing and looser limits for the others, to 0.04 eV/Å or for 80 steps. A band that passes a resting place is split there. A top image that hasn't settled is then moved on its own, by BFGS. A hop is given up if its ends relax to other places, if over 0.12 eV/Å is left on its top image, or if an atom jumps over 2.2 Å between images. In a larger cell BFGS relaxes each form and saddle to 0.01 eV/Å or for 110 steps, with a saddle kept from moving along its unstable mode, or along its band if none is found. It counts as lost there if its fastest atom's distance to one of its 4 nearest neighbours changes by over 0.3 Å. Any band still running 120 minutes into the search is stopped, and so is any relaxation at 180 minutes.", "Fixed settings of the denser bands in PET-OMat: up to 12 hops that still have no saddle, and may decide the easiest path or the barrier that was asked for, get such bands from two starts, and keep the lower. Those have 7 to 35 images between their ends, whatever number the run has set, and springs of 5 eV/Å². FIRE moves them whole for up to 250 steps, and only then do their top images climb, by BFGS. They are given up 220 minutes into the search, and in this potential the search's other two limits on time are 180 minutes longer than usual.", "Fixed settings of DFT's correction of a hop: it takes up to 10 quasi-Newton steps, which start from the potential's force constants and move no atom over 0.2 Å. They end once the next is predicted to change the energy by under 0.02 eV, or 0.06 after the last that is allowed, and that change is added. A saddle whose first forces reach 0.15 eV/Å (rms) is also tested by a step off it, if any step is left.", "The remaining notes are on the crystal's structure and ground state.", "r²SCAN+U can choose the wrong magnetic order, or give one to a crystal that really has none."], "caution": "Some of these results are doubtful; see the notes after them.", "structure": {"cell": {"a": 3.914, "c": 7.815}, "sites": [["Ba", "1a", 0, 0, 0], ["La", "1b", 0, 0, 0.5], ["Mn", "2h", 0.5, 0.5, 0.252], ["O", "1c", 0.5, 0.5, 0], ["O", "1d", 0.5, 0.5, 0.5], ["O", "4i", 0, 0.5, 0.2691]], "relaxed_in": "r²SCAN+U (U = 1.7 eV on Mn)", "starting_structure": "a calculated one from the Materials Project"}, "values": {"barrier_in_all_three_directions_eV": 2.0, "hops_calculated_in_DFT": [{"between": "O3 and O1", "length_Å": 2.87, "direction": "along ⟨201⟩", "saddle_above_the_lowest_form_eV": 2.0}], "neighbours_of_the_moving_atom": {"at_the_limiting_saddle": "1 Mn at 1.74 Å and 2 Ba at 2.44 Å", "nearest_other_atom_there": "O at 2.66 Å", "nearest_Mn_there_had_they_not_moved": "1.58 Å", "nearest_Mn_when_it_is_on_its_lattice_site": "2 at 1.97 Å"}, "size_correction_in_the_barrier_eV": -0.07, "by_the_learned_potential_alone": {"barrier_in_all_three_directions_eV": 2.01, "energies_along_the_limiting_hop_without_size_correction_eV": [0.49, 0.83, 1.68, 2.08, 1.44, 1.13, 1.08], "limiting_hop_bows_by_Å": 0.3}}, "ground_state": {"method": "r²SCAN+U", "program": "dft", "energy_above_hull_meV_per_atom": 0, "magnetic_order": "ferromagnetic"}, "notes_on_the_results": {"notes": ["As the potential relaxes it, without DFT, the vacancy is lowest at O2. It is 0.42 eV higher at O3 and 0.99 eV higher at O1.", "For the vacancy, DFT's energy is that of a structure which the potential relaxed and DFT didn't, since DFT's forces on it were already small. The path also needs 1 other kind of hop, with a lower saddle, which this calculation left to the potential.", "The supercell's net moment is 58.0 μB with the vacancy at rest, and 58.0 at the saddle. Each was started from one pattern of spins, and other states of the spins or orbitals, which weren't searched, could shift the barrier. With a U and so small a gap there are many such states, so the two cells may have ended in unlike ones.", "On the potential's vacancy and saddle, r²SCAN+U found forces of 0.09 eV/Å (rms). Relaxing the saddle in r²SCAN+U moved atoms by up to 0.13 Å. That took 1 step for the saddle.", "Of 9 candidate hops, the potential has a finished band for 4. The search dropped 1 of the 9 beforehand, for lying over about 5 eV halfway or for sliding to another resting place. With no correction for the cell's size, it has the limiting hop's top at 2.08 eV. The lowest hops that this calculation left to the potential are one from O2 to O3, of 2.66 Å along ⟨201⟩, with its top at 0.83 eV; one from O3 to O3, of 2.77 Å along ⟨110⟩, at 1.53 eV; one from O3 to O3, of 3.61 Å along c, at 2.75 eV. Those with no finished band include one from O2 to O2, of 3.91 Å along a, whose roughly relaxed middle lies at 2.43 eV.", "The easiest path, which crosses the crystal in the ab plane, takes 0.89 eV, by a calculation that rests partly on structures which only the potential relaxed.", "To the potential this lattice is squeezed, with a mean pressure of 5.5 GPa, which can shift its own values. PET-OMat learned the oxides and fluorides of Mn with a Hubbard U. PET-OMat takes no spins as input, and learned mostly from parallel ones.", "In the supercell the potential has 0.83 eV for the saddle that limits its own easiest path, and on the same structures, with no atom moved, a second potential, MACE-MPA-0, has 0.68 eV.", "The remaining notes are on the crystal's structure and ground state.", "The Mn ions lie on a symmetry axis and, by a rough count from the net moment, may have their d level partly filled, and no run started from a Jahn–Teller distortion that alternates from ion to ion. So r²SCAN+U could have missed a gap that needs such a distortion, or an order of the orbitals or charges.", "The crystal comes out as a metal with its U, which suits insulators: a U favours moments, and an order of charges or orbitals that would open a gap can be missed."]}, "run_times": {"this_property": ["The learned potential PET-OMat, relaxations and nudged elastic bands for a vacancy's hops, then single points of the smaller cell in MACE-MPA-0 (79 atoms, at least 4 paths, minima and saddles relaxed again with 319 atoms): 9.1 min on 16 vCPUs (AMD EPYC).", "The learned potential PET-OMat, finite-difference Hessian to precondition DFT's steps, 2 runs (79 atoms): 37 to 39 s each on 4 vCPUs (Intel Xeon).", "r²SCAN+U single point, 3 runs (79 atoms, 75 k-points, spin-polarised): 80 s to 6.0 min each on 16 vCPUs (AMD EPYC), summing to 12 min.", "Together these used 5.6 vCPU-hours."]}}